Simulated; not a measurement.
{"material": "amorphous Hf₀.₆Ga₀.₄O₁.₁N₀.₄₇ on 4H-SiC", "family": "amorphous insulators on GaN and silicon carbide", "design": {"channel": "4H-SiC", "host": "Hf", "guest": "Ga", "share": 0.4, "nitrogen": 0.3}, "what": "one periodic stack of amorphous Hf₀.₆Ga₀.₄O₁.₁N₀.₄₇ and 4H-SiC(0001), with two interfaces", "formula": "Ga16Hf24C120H24N22O51Si120", "method": "Quenched from the melt with the learned potential PET-MAD, and partly relaxed in r²SCAN with the channel's inner planes held. The barriers use this stack's line-up, HSE06 edges for the channel, and dielectric-dependent PBE0 edges for the vibrating glass. The channel is two mirrored halves, whose backs are capped with hydrogen and face each other across a gap.", "check_against_measurements": {"summary": "Barriers for holes were compared with 18 photoemission values from three groups, mostly of simple oxides on GaN. A change of insulator within one group's values was 0.63 eV off, against 1.03 eV for predicting no change, but among the metal oxides alone it was hardly better than predicting no change. Barriers for electrons failed the same check (1.6 eV off, no better than no change), and oxynitrides, the interface's own dipole and the other properties are unchecked.", "properties": {"barrier for holes": {"bar": "missed, with an error in a change of 0.63 eV, where 0.5 was allowed and predicting no change gives 1.03", "least_change_taken_as_resolved": "0.65 eV"}}, "failed": {"barrier for electrons": "an error in a change of 1.63 eV, against a bar of 0.50 and 1.60 for predicting no change"}}, "known_limit": "Against 12 measured cases on GaN and SiC, ten of this method's conduction edges were within about 0.8 eV, as often high as low. MgO's was about 3 eV too low, and that of an oxide of Al and Ti 1.5 eV too high. So a change in the barrier for electrons between insulators was no better than predicting none.", "caveats": ["By our own rule, a cell is partly crystallised if its cations' strongest Bragg peak is over half a perfect crystal's. Glassy ones have 0.15 to 0.4 of it, and some lie between.", "The hybrid's gaps of these glasses can miss those of real films by about 2 eV either way. Silica's is 9.9 eV against a measured 8.9 (Afanas'ev and Stesmans, 2000), and MgO's barriers on GaN are 2.3 eV for holes and 0.1 for electrons, against a measured 1.2 and 2.8 (Supardan and colleagues, 2019)."], "against_photoemission": "This very pair wasn't compared. In the check's HfO₂ on 4H-SiC, the insulator's conduction edge over the channel's valence edge is 0.23 eV above one group's measured value, and the barrier for holes is 0.57 eV above one group's measured value. Nitrogen moves the valence edge, and this design may miss by another amount.", "quench_ps": 13.8, "partly_crystallised": false, "strongest_bragg_peak_of_the_cations": 0.338, "barriers_ev": {"electrons": 0.184, "holes": 0.998}, "r2scan_gap_at_one_k_point_ev": 1.948, "largest_force_left_ev_angstrom": 0.414, "structure_from_learned_potential": {"lattice_angstrom": [[9.228, 5.328, 0.0], [-9.228, 5.328, 0.0], [0.0, 0.0, 43.653]], "sites_fractional": [["Si", 0.9973, 0.496, 0.6256], ["Si", 0.1644, 0.828, 0.6286], ["Si", 0.9989, 0.9927, 0.6286], ["Si", 0.164, 0.3293, 0.6268], ["Si", 0.3311, 0.6649, 0.6274], ["Si", 0.33, 0.1607, 0.6272], ["Si", 0.4944, 0.499, 0.6277], ["Si", 0.6618, 0.8277, 0.6292], ["Si", 0.5019, 0.9994, 0.6283], ["Si", 0.667, 0.3344, 0.6286], ["Si", 0.8313, 0.6649, 0.629], ["Si", 0.836, 0.1653, 0.6286], ["C", 0.1652, 0.6642, 0.6133], ["C", 0.3321, 0.9954, 0.6141], ["C", 0.1643, 0.1624, 0.6132], ["C", 0.3293, 0.4978, 0.6129], ["C", 0.4989, 0.8313, 0.6139], ["C", 0.4974, 0.3313, 0.6146], ["C", 0.6639, 0.6636, 0.6141], ["C", 0.8307, 0.9948, 0.6147], ["C", 0.6683, 0.167, 0.6144], ["C", 0.8318, 0.4995, 0.6133], ["C", 0.9996, 0.8288, 0.6137], ["C", 0.9994, 0.3307, 0.6127], ["Si", 0.1665, 0.6666, 0.5699], ["Si", 0.3328, 0.999, 0.5703], ["Si", 0.166, 0.1657, 0.57], ["Si", 0.3325, 0.4996, 0.5698], ["Si", 0.5003, 0.8332, 0.5703], ["Si", 0.4996, 0.3331, 0.5705], ["Si", 0.6664, 0.6664, 0.5705], ["Si", 0.8325, 0.9987, 0.5708], ["Si", 0.6672, 0.1668, 0.5706], ["Si", 0.8328, 0.5002, 0.5701], ["Si", 0.9999, 0.8325, 0.5704], ["Si", 0.9998, 0.3326, 0.5697], ["C", 0.1667, 0.5, 0.5558], ["C", 0.3333, 0.8333, 0.5558], ["C", 0.1667, 1.0, 0.5558], ["C", 0.3333, 0.3333, 0.5558], ["C", 0.5, 0.6667, 0.5558], ["C", 0.5, 0.1667, 0.5558], ["C", 0.6667, 0.5, 0.5558], ["C", 0.8333, 0.8333, 0.5558], ["C", 0.6667, 1.0, 0.5558], ["C", 0.8333, 0.3333, 0.5558], ["C", 0.0, 0.6667, 0.5558], ["C", 0.0, 0.1667, 0.5558], ["Si", 0.1667, 0.5, 0.5124], ["Si", 0.3333, 0.8333, 0.5124], ["Si", 0.1667, 1.0, 0.5124], ["Si", 0.3333, 0.3333, 0.5124], ["Si", 0.5, 0.6667, 0.5124], ["Si", 0.5, 0.1667, 0.5124], ["Si", 0.6667, 0.5, 0.5124], ["Si", 0.8333, 0.8333, 0.5124], ["Si", 0.6667, 1.0, 0.5124], ["Si", 0.8333, 0.3333, 0.5124], ["Si", 0.0, 0.6667, 0.5124], ["Si", 0.0, 0.1667, 0.5124], ["C", 0.1667, 0.6667, 0.498], ["C", 0.3333, 0.0, 0.498], ["C", 0.1667, 0.1667, 0.498], ["C", 0.3333, 0.5, 0.498], ["C", 0.5, 0.8333, 0.498], ["C", 0.5, 0.3333, 0.498], ["C", 0.6667, 0.6667, 0.498], ["C", 0.8333, 0.0, 0.498], ["C", 0.6667, 0.1667, 0.498], ["C", 0.8333, 0.5, 0.498], ["C", 0.0, 0.8333, 0.498], ["C", 0.0, 0.3333, 0.498], ["Si", 0.1667, 0.6667, 0.4547], ["Si", 0.3333, 0.0, 0.4547], ["Si", 0.1667, 0.1667, 0.4547], ["Si", 0.3333, 0.5, 0.4547], ["Si", 0.5, 0.8333, 0.4547], ["Si", 0.5, 0.3333, 0.4547], ["Si", 0.6667, 0.6667, 0.4547], ["Si", 0.8333, 0.0, 0.4547], ["Si", 0.6667, 0.1667, 0.4547], ["Si", 0.8333, 0.5, 0.4547], ["Si", 0.0, 0.8333, 0.4547], ["Si", 0.0, 0.3333, 0.4547], ["C", 1.0, 0.5, 0.4404], ["C", 0.1667, 0.8333, 0.4404], ["C", 0.0, 0.0, 0.4404], ["C", 0.1667, 0.3333, 0.4404], ["C", 0.3333, 0.6667, 0.4404], ["C", 0.3333, 0.1667, 0.4404], ["C", 0.5, 0.5, 0.4404], ["C", 0.6667, 0.8333, 0.4404], ["C", 0.5, 1.0, 0.4404], ["C", 0.6667, 0.3333, 0.4404], ["C", 0.8333, 0.6667, 0.4404], ["C", 0.8333, 0.1667, 0.4404], ["Si", 1.0, 0.5, 0.3971], ["Si", 0.1667, 0.8333, 0.3971], ["Si", 0.0, 0.0, 0.3971], ["Si", 0.1667, 0.3333, 0.3971], ["Si", 0.3333, 0.6667, 0.3971], ["Si", 0.3333, 0.1667, 0.3971], ["Si", 0.5, 0.5, 0.3971], ["Si", 0.6667, 0.8333, 0.3971], ["Si", 0.5, 1.0, 0.3971], ["Si", 0.6667, 0.3333, 0.3971], ["Si", 0.8333, 0.6667, 0.3971], ["Si", 0.8333, 0.1667, 0.3971], ["C", 0.1667, 0.6667, 0.3826], ["C", 0.3333, 0.0, 0.3826], ["C", 0.1667, 0.1667, 0.3826], ["C", 0.3333, 0.5, 0.3826], ["C", 0.5, 0.8333, 0.3826], ["C", 0.5, 0.3333, 0.3826], ["C", 0.6667, 0.6667, 0.3826], ["C", 0.8333, 0.0, 0.3826], ["C", 0.6667, 0.1667, 0.3826], ["C", 0.8333, 0.5, 0.3826], ["C", 0.0, 0.8333, 0.3826], ["C", 0.0, 0.3333, 0.3826], ["H", 0.1667, 0.6667, 0.3581], ["H", 0.3333, 0.0, 0.3581], ["H", 0.1667, 0.1667, 0.3581], ["H", 0.3333, 0.5, 0.3581], ["H", 0.5, 0.8333, 0.3581], ["H", 0.5, 0.3333, 0.3581], ["H", 0.6667, 0.6667, 0.3581], ["H", 0.8333, 0.0, 0.3581], ["H", 0.6667, 0.1667, 0.3581], ["H", 0.8333, 0.5, 0.3581], ["H", 0.0, 0.8333, 0.3581], ["H", 0.0, 0.3333, 0.3581], ["Si", 0.9992, 0.5051, 0.9982], ["Si", 0.1703, 0.8387, 0.9995], ["Si", 0.0021, 0.0051, 0.0008], ["Si", 0.1675, 0.3387, 0.9982], ["Si", 0.3349, 0.6727, 0.9981], ["Si", 0.335, 0.1745, 0.0001], ["Si", 0.5, 0.5021, 0.0018], ["Si", 0.6704, 0.8396, 0.0017], ["Si", 0.501, 0.0044, 0.9984], ["Si", 0.6678, 0.3367, 0.9993], ["Si", 0.8347, 0.6729, 0.9979], ["Si", 0.8344, 0.1733, 0.9998], ["C", 0.1684, 0.6701, 0.0132], ["C", 0.336, 0.0065, 0.0136], ["C", 0.1685, 0.173, 0.0143], ["C", 0.3334, 0.505, 0.0138], ["C", 0.5007, 0.8373, 0.0135], ["C", 0.5018, 0.3368, 0.0143], ["C", 0.6676, 0.6703, 0.0144], ["C", 0.8351, 0.0061, 0.0146], ["C", 0.6667, 0.1691, 0.0138], ["C", 0.8338, 0.5047, 0.0134], ["C", 0.0026, 0.8377, 0.0143], ["C", 0.0012, 0.3389, 0.0136], ["Si", 0.1668, 0.6668, 0.057], ["Si", 0.3337, 0.0012, 0.0573], ["Si", 0.167, 0.1678, 0.0576], ["Si", 0.3327, 0.501, 0.0574], ["Si", 0.4995, 0.8337, 0.0574], ["Si", 0.5003, 0.3337, 0.0578], ["Si", 0.6672, 0.6672, 0.0577], ["Si", 0.8337, 0.0012, 0.0579], ["Si", 0.6667, 0.167, 0.0573], ["Si", 0.8338, 0.5011, 0.057], ["Si", 0.0005, 0.8336, 0.0574], ["Si", 0.0004, 0.3346, 0.0572], ["C", 0.1667, 0.5, 0.072], ["C", 0.3333, 0.8333, 0.072], ["C", 0.1667, 1.0, 0.072], ["C", 0.3333, 0.3333, 0.072], ["C", 0.5, 0.6667, 0.072], ["C", 0.5, 0.1667, 0.072], ["C", 0.6667, 0.5, 0.072], ["C", 0.8333, 0.8333, 0.072], ["C", 0.6667, 1.0, 0.072], ["C", 0.8333, 0.3333, 0.072], ["C", 0.0, 0.6667, 0.072], ["C", 0.0, 0.1667, 0.072], ["Si", 0.1667, 0.5, 0.1154], ["Si", 0.3333, 0.8333, 0.1154], ["Si", 0.1667, 1.0, 0.1154], ["Si", 0.3333, 0.3333, 0.1154], ["Si", 0.5, 0.6667, 0.1154], ["Si", 0.5, 0.1667, 0.1154], ["Si", 0.6667, 0.5, 0.1154], ["Si", 0.8333, 0.8333, 0.1154], ["Si", 0.6667, 1.0, 0.1154], ["Si", 0.8333, 0.3333, 0.1154], ["Si", 0.0, 0.6667, 0.1154], ["Si", 0.0, 0.1667, 0.1154], ["C", 0.1667, 0.6667, 0.1298], ["C", 0.3333, 0.0, 0.1298], ["C", 0.1667, 0.1667, 0.1298], ["C", 0.3333, 0.5, 0.1298], ["C", 0.5, 0.8333, 0.1298], ["C", 0.5, 0.3333, 0.1298], ["C", 0.6667, 0.6667, 0.1298], ["C", 0.8333, 0.0, 0.1298], ["C", 0.6667, 0.1667, 0.1298], ["C", 0.8333, 0.5, 0.1298], ["C", 0.0, 0.8333, 0.1298], ["C", 0.0, 0.3333, 0.1298], ["Si", 0.1667, 0.6667, 0.173], ["Si", 0.3333, 0.0, 0.173], ["Si", 0.1667, 0.1667, 0.173], ["Si", 0.3333, 0.5, 0.173], ["Si", 0.5, 0.8333, 0.173], ["Si", 0.5, 0.3333, 0.173], ["Si", 0.6667, 0.6667, 0.173], ["Si", 0.8333, 0.0, 0.173], ["Si", 0.6667, 0.1667, 0.173], ["Si", 0.8333, 0.5, 0.173], ["Si", 0.0, 0.8333, 0.173], ["Si", 0.0, 0.3333, 0.173], ["C", 1.0, 0.5, 0.1873], ["C", 0.1667, 0.8333, 0.1873], ["C", 0.0, 0.0, 0.1873], ["C", 0.1667, 0.3333, 0.1873], ["C", 0.3333, 0.6667, 0.1873], ["C", 0.3333, 0.1667, 0.1873], ["C", 0.5, 0.5, 0.1873], ["C", 0.6667, 0.8333, 0.1873], ["C", 0.5, 1.0, 0.1873], ["C", 0.6667, 0.3333, 0.1873], ["C", 0.8333, 0.6667, 0.1873], ["C", 0.8333, 0.1667, 0.1873], ["Si", 1.0, 0.5, 0.2307], ["Si", 0.1667, 0.8333, 0.2307], ["Si", 0.0, 0.0, 0.2307], ["Si", 0.1667, 0.3333, 0.2307], ["Si", 0.3333, 0.6667, 0.2307], ["Si", 0.3333, 0.1667, 0.2307], ["Si", 0.5, 0.5, 0.2307], ["Si", 0.6667, 0.8333, 0.2307], ["Si", 0.5, 1.0, 0.2307], ["Si", 0.6667, 0.3333, 0.2307], ["Si", 0.8333, 0.6667, 0.2307], ["Si", 0.8333, 0.1667, 0.2307], ["C", 0.1667, 0.6667, 0.2452], ["C", 0.3333, 0.0, 0.2452], ["C", 0.1667, 0.1667, 0.2452], ["C", 0.3333, 0.5, 0.2452], ["C", 0.5, 0.8333, 0.2452], ["C", 0.5, 0.3333, 0.2452], ["C", 0.6667, 0.6667, 0.2452], ["C", 0.8333, 0.0, 0.2452], ["C", 0.6667, 0.1667, 0.2452], ["C", 0.8333, 0.5, 0.2452], ["C", 0.0, 0.8333, 0.2452], ["C", 0.0, 0.3333, 0.2452], ["H", 0.1667, 0.6667, 0.2697], ["H", 0.3333, 0.0, 0.2697], ["H", 0.1667, 0.1667, 0.2697], ["H", 0.3333, 0.5, 0.2697], ["H", 0.5, 0.8333, 0.2697], ["H", 0.5, 0.3333, 0.2697], ["H", 0.6667, 0.6667, 0.2697], ["H", 0.8333, 0.0, 0.2697], ["H", 0.6667, 0.1667, 0.2697], ["H", 0.8333, 0.5, 0.2697], ["H", 0.0, 0.8333, 0.2697], ["H", 0.0, 0.3333, 0.2697], ["O", 0.8582, 0.1774, 0.6657], ["N", 0.0372, 0.5266, 0.8507], ["O", 0.3322, 0.9936, 0.7854], ["O", 0.3265, 0.6655, 0.6652], ["O", 0.5838, 0.637, 0.9111], ["N", 0.1036, 0.0455, 0.8524], ["Hf", 0.4771, 0.6537, 0.6994], ["Ga", 0.998, 0.6791, 0.9397], ["N", 0.9502, 0.5224, 0.7226], ["Hf", 0.3152, 0.3042, 0.6919], ["O", 0.8485, 0.019, 0.7183], ["N", 0.8385, 0.6845, 0.9591], ["Ga", 0.8723, 0.4496, 0.8284], ["O", 0.782, 0.596, 0.7782], ["N", 0.3442, 0.6786, 0.9563], ["N", 0.1543, 0.1522, 0.7178], ["O", 0.6125, 0.6897, 0.7873], ["Ga", 0.9488, 0.9126, 0.8768], ["O", 0.6152, 0.1005, 0.7627], ["Hf", 0.4158, 0.6295, 0.8069], ["Hf", 0.3181, 0.2964, 0.8097], ["O", 0.9465, 0.8778, 0.7935], ["O", 0.4695, 0.5008, 0.6651], ["Ga", 0.1619, 0.5059, 0.9395], ["Hf", 0.6443, 0.4933, 0.8792], ["Hf", 0.8418, 0.2577, 0.7569], ["O", 0.4909, 0.4984, 0.9634], ["Hf", 0.9943, 0.0464, 0.754], ["O", 0.6468, 0.8078, 0.6678], ["N", 0.1812, 0.8437, 0.96], ["Ga", 0.9737, 0.0833, 0.8242], ["N", 0.0003, 0.0137, 0.9615], ["O", 0.9319, 0.2023, 0.8505], ["O", 0.4526, 0.4458, 0.721], ["O", 0.2256, 0.8634, 0.848], ["O", 0.3214, 0.1522, 0.6654], ["N", 0.3943, 0.073, 0.7214], ["O", 0.37, 0.16, 0.8353], ["O", 0.4821, 0.8344, 0.7902], ["Hf", 0.8264, 0.8215, 0.6959], ["Hf", 0.3514, 0.3552, 0.9295], ["Ga", 0.9883, 0.1384, 0.6872], ["N", 0.1688, 0.3421, 0.9585], ["O", 0.6659, 0.3277, 0.9622], ["N", 0.6958, 0.416, 0.8414], ["Hf", 0.3632, 0.8678, 0.9278], ["O", 0.0371, 0.2827, 0.7495], ["Ga", 0.0761, 0.7006, 0.8693], ["O", 0.2635, 0.4185, 0.837], ["N", 0.4497, 0.328, 0.8918], ["O", 0.1682, 0.1758, 0.9111], ["O", 0.5101, 0.0024, 0.6654], ["N", 0.8433, 0.9718, 0.9045], ["Ga", 0.2131, 0.4458, 0.7544], ["Hf", 0.0978, 0.3912, 0.8664], ["O", 0.1541, 0.6945, 0.9079], ["Hf", 0.7663, 0.7189, 0.8189], ["Hf", 0.3136, 0.8139, 0.7639], ["O", 0.6741, 0.3479, 0.6658], ["Ga", 0.458, 0.1516, 0.7604], ["O", 0.2432, 0.6085, 0.7773], ["O", 0.1648, 0.817, 0.667], ["O", 0.7945, 0.9163, 0.8381], ["N", 0.1364, 0.1386, 0.7923], ["O", 0.0067, 0.8424, 0.9113], ["O", 0.4636, 0.8228, 0.7229], ["Ga", 0.8249, 0.4011, 0.6918], ["O", 0.3319, 0.1884, 0.9615], ["Hf", 0.5708, 0.5133, 0.7605], ["O", 0.6558, 0.6919, 0.7237], ["Hf", 0.4558, 0.6535, 0.8781], ["O", 0.8366, 0.0814, 0.7844], ["N", 0.5029, 0.8693, 0.8908], ["O", 0.4925, 0.9938, 0.9609], ["Hf", 0.7221, 0.0367, 0.8758], ["O", 0.8287, 0.6738, 0.6664], ["Ga", 0.4153, 0.9009, 0.8523], ["N", 0.5139, 0.3114, 0.7847], ["O", 0.7423, 0.2314, 0.715], ["O", 0.1621, 0.3176, 0.6651], ["O", 0.6749, 0.8376, 0.9632], ["N", 0.3652, 0.4536, 0.7774], ["Hf", 0.1541, 0.9468, 0.8126], ["N", 0.9844, 0.8599, 0.7291], ["Hf", 0.1792, 0.9701, 0.7016], ["Hf", 0.8069, 0.348, 0.9305], ["O", 0.8665, 0.3827, 0.7903], ["O", 0.0055, 0.3491, 0.9101], ["O", 0.722, 0.1821, 0.901], ["O", 0.9957, 0.4936, 0.6636], ["O", 0.3153, 0.0142, 0.9048], ["Hf", 0.963, 0.6811, 0.7531], ["N", 0.5753, 0.6158, 0.8471], ["O", 0.8396, 0.1832, 0.9616], ["O", 0.3583, 0.7049, 0.8437], ["O", 0.9149, 0.7331, 0.8542], ["N", 0.5915, 0.0667, 0.835], ["Hf", 0.1714, 0.0052, 0.9376], ["O", 0.2821, 0.4891, 0.9014], ["N", 0.9998, 0.9823, 0.6678], ["O", 0.2566, 0.5326, 0.7153], ["N", 0.9969, 0.5085, 0.958], ["Ga", 0.292, 0.145, 0.8757], ["Hf", 0.1466, 0.6279, 0.6955], ["Ga", 0.5188, 0.6759, 0.947], ["O", 0.1855, 0.7858, 0.7258], ["Ga", 0.5663, 0.2366, 0.8239], ["O", 0.1113, 0.7559, 0.7858], ["Hf", 0.5549, 0.035, 0.7089], ["Ga", 0.8404, 0.8443, 0.9397], ["O", 0.8088, 0.5048, 0.9058], ["Hf", 0.9829, 0.1642, 0.9334], ["Ga", 0.6439, 0.0093, 0.798]]}, "structure_after_r2scan": {"lattice_angstrom": [[9.228, 5.328, 0.0], [-9.228, 5.328, 0.0], [0.0, 0.0, 43.653]], "sites_fractional": [["Si", 0.999, 0.4974, 0.6249], ["Si", 0.1638, 0.8279, 0.6283], ["Si", 0.9987, 0.9917, 0.6293], ["Si", 0.1627, 0.327, 0.6277], ["Si", 0.3297, 0.6641, 0.6259], ["Si", 0.3299, 0.1619, 0.6284], ["Si", 0.495, 0.4982, 0.6285], ["Si", 0.6637, 0.8305, 0.6282], ["Si", 0.4992, 0.999, 0.6262], ["Si", 0.6684, 0.3323, 0.6292], ["Si", 0.8309, 0.6648, 0.6294], ["Si", 0.835, 0.1685, 0.6292], ["C", 0.1652, 0.6651, 0.6125], ["C", 0.3303, 0.9967, 0.6138], ["C", 0.1641, 0.1616, 0.6137], ["C", 0.3292, 0.4961, 0.6133], ["C", 0.4986, 0.831, 0.6132], ["C", 0.4987, 0.3314, 0.6154], ["C", 0.6636, 0.6638, 0.6143], ["C", 0.8324, 0.9986, 0.6154], ["C", 0.6679, 0.1662, 0.6137], ["C", 0.8316, 0.4992, 0.6136], ["C", 0.9983, 0.8284, 0.6137], ["C", 0.9992, 0.3303, 0.6128], ["Si", 0.1663, 0.6667, 0.5695], ["Si", 0.3321, 0.9995, 0.5702], ["Si", 0.1661, 0.1654, 0.5704], ["Si", 0.3324, 0.4989, 0.57], ["Si", 0.5002, 0.8329, 0.5699], ["Si", 0.4999, 0.3331, 0.5709], ["Si", 0.6662, 0.6661, 0.5706], ["Si", 0.8331, 0.9997, 0.571], ["Si", 0.6676, 0.1671, 0.5704], ["Si", 0.8326, 0.5001, 0.5703], ["Si", 0.9997, 0.8324, 0.5705], ["Si", 0.9999, 0.3324, 0.5698], ["C", 0.1667, 0.5, 0.5558], ["C", 0.3333, 0.8333, 0.5558], ["C", 0.1667, 1.0, 0.5558], ["C", 0.3333, 0.3333, 0.5558], ["C", 0.5, 0.6667, 0.5558], ["C", 0.5, 0.1667, 0.5558], ["C", 0.6667, 0.5, 0.5558], ["C", 0.8333, 0.8333, 0.5558], ["C", 0.6667, 1.0, 0.5558], ["C", 0.8333, 0.3333, 0.5558], ["C", 0.0, 0.6667, 0.5558], ["C", 0.0, 0.1667, 0.5558], ["Si", 0.1667, 0.5, 0.5124], ["Si", 0.3333, 0.8333, 0.5124], ["Si", 0.1667, 1.0, 0.5124], ["Si", 0.3333, 0.3333, 0.5124], ["Si", 0.5, 0.6667, 0.5124], ["Si", 0.5, 0.1667, 0.5124], ["Si", 0.6667, 0.5, 0.5124], ["Si", 0.8333, 0.8333, 0.5124], ["Si", 0.6667, 1.0, 0.5124], ["Si", 0.8333, 0.3333, 0.5124], ["Si", 0.0, 0.6667, 0.5124], ["Si", 0.0, 0.1667, 0.5124], ["C", 0.1667, 0.6667, 0.498], ["C", 0.3333, 0.0, 0.498], ["C", 0.1667, 0.1667, 0.498], ["C", 0.3333, 0.5, 0.498], ["C", 0.5, 0.8333, 0.498], ["C", 0.5, 0.3333, 0.498], ["C", 0.6667, 0.6667, 0.498], ["C", 0.8333, 0.0, 0.498], ["C", 0.6667, 0.1667, 0.498], ["C", 0.8333, 0.5, 0.498], ["C", 0.0, 0.8333, 0.498], ["C", 0.0, 0.3333, 0.498], ["Si", 0.1667, 0.6667, 0.4547], ["Si", 0.3333, 0.0, 0.4547], ["Si", 0.1667, 0.1667, 0.4547], ["Si", 0.3333, 0.5, 0.4547], ["Si", 0.5, 0.8333, 0.4547], ["Si", 0.5, 0.3333, 0.4547], ["Si", 0.6667, 0.6667, 0.4547], ["Si", 0.8333, 0.0, 0.4547], ["Si", 0.6667, 0.1667, 0.4547], ["Si", 0.8333, 0.5, 0.4547], ["Si", 0.0, 0.8333, 0.4547], ["Si", 0.0, 0.3333, 0.4547], ["C", 1.0, 0.5, 0.4404], ["C", 0.1667, 0.8333, 0.4404], ["C", 0.0, 0.0, 0.4404], ["C", 0.1667, 0.3333, 0.4404], ["C", 0.3333, 0.6667, 0.4404], ["C", 0.3333, 0.1667, 0.4404], ["C", 0.5, 0.5, 0.4404], ["C", 0.6667, 0.8333, 0.4404], ["C", 0.5, 1.0, 0.4404], ["C", 0.6667, 0.3333, 0.4404], ["C", 0.8333, 0.6667, 0.4404], ["C", 0.8333, 0.1667, 0.4404], ["Si", 1.0, 0.5, 0.3971], ["Si", 0.1667, 0.8333, 0.3971], ["Si", 0.0, 0.0, 0.3971], ["Si", 0.1667, 0.3333, 0.3971], ["Si", 0.3333, 0.6667, 0.3971], ["Si", 0.3333, 0.1667, 0.3971], ["Si", 0.5, 0.5, 0.3971], ["Si", 0.6667, 0.8333, 0.3971], ["Si", 0.5, 1.0, 0.3971], ["Si", 0.6667, 0.3333, 0.3971], ["Si", 0.8333, 0.6667, 0.3971], ["Si", 0.8333, 0.1667, 0.3971], ["C", 0.1667, 0.6667, 0.3826], ["C", 0.3333, 0.0, 0.3826], ["C", 0.1667, 0.1667, 0.3826], ["C", 0.3333, 0.5, 0.3826], ["C", 0.5, 0.8333, 0.3826], ["C", 0.5, 0.3333, 0.3826], ["C", 0.6667, 0.6667, 0.3826], ["C", 0.8333, 0.0, 0.3826], ["C", 0.6667, 0.1667, 0.3826], ["C", 0.8333, 0.5, 0.3826], ["C", 0.0, 0.8333, 0.3826], ["C", 0.0, 0.3333, 0.3826], ["H", 0.1667, 0.6667, 0.3581], ["H", 0.3333, 0.0, 0.3581], ["H", 0.1667, 0.1667, 0.3581], ["H", 0.3333, 0.5, 0.3581], ["H", 0.5, 0.8333, 0.3581], ["H", 0.5, 0.3333, 0.3581], ["H", 0.6667, 0.6667, 0.3581], ["H", 0.8333, 0.0, 0.3581], ["H", 0.6667, 0.1667, 0.3581], ["H", 0.8333, 0.5, 0.3581], ["H", 0.0, 0.8333, 0.3581], ["H", 0.0, 0.3333, 0.3581], ["Si", 0.9987, 0.5016, 0.9987], ["Si", 0.1702, 0.8364, 0.9996], ["Si", 0.0024, 0.0025, 0.001], ["Si", 0.1678, 0.3354, 0.9986], ["Si", 0.3346, 0.6699, 0.9987], ["Si", 0.3358, 0.1727, 0.0001], ["Si", 0.4998, 0.5004, 0.0022], ["Si", 0.6692, 0.836, 0.0015], ["Si", 0.5006, 0.0013, 0.9984], ["Si", 0.6676, 0.3342, 0.9996], ["Si", 0.8343, 0.6697, 0.9982], ["Si", 0.8346, 0.1703, 0.0002], ["C", 0.1678, 0.6678, 0.0135], ["C", 0.3364, 0.0048, 0.0136], ["C", 0.1688, 0.1703, 0.0144], ["C", 0.3331, 0.5027, 0.0142], ["C", 0.5009, 0.8353, 0.0137], ["C", 0.5022, 0.3352, 0.0145], ["C", 0.6676, 0.6683, 0.0145], ["C", 0.8345, 0.0029, 0.0144], ["C", 0.6666, 0.1667, 0.0138], ["C", 0.8334, 0.5021, 0.0136], ["C", 0.0021, 0.835, 0.0145], ["C", 0.0013, 0.3362, 0.0139], ["Si", 0.1667, 0.6664, 0.0571], ["Si", 0.3338, 0.0009, 0.0572], ["Si", 0.167, 0.1673, 0.0576], ["Si", 0.3325, 0.5005, 0.0575], ["Si", 0.4996, 0.8333, 0.0574], ["Si", 0.5003, 0.3333, 0.0578], ["Si", 0.6672, 0.6668, 0.0577], ["Si", 0.8334, 0.0006, 0.0578], ["Si", 0.6664, 0.1663, 0.0573], ["Si", 0.8337, 0.5006, 0.057], ["Si", 0.0005, 0.8333, 0.0574], ["Si", 0.0004, 0.3341, 0.0572], ["C", 0.1667, 0.5, 0.072], ["C", 0.3333, 0.8333, 0.072], ["C", 0.1667, 1.0, 0.072], ["C", 0.3333, 0.3333, 0.072], ["C", 0.5, 0.6667, 0.072], ["C", 0.5, 0.1667, 0.072], ["C", 0.6667, 0.5, 0.072], ["C", 0.8333, 0.8333, 0.072], ["C", 0.6667, 1.0, 0.072], ["C", 0.8333, 0.3333, 0.072], ["C", 0.0, 0.6667, 0.072], ["C", 0.0, 0.1667, 0.072], ["Si", 0.1667, 0.5, 0.1154], ["Si", 0.3333, 0.8333, 0.1154], ["Si", 0.1667, 1.0, 0.1154], ["Si", 0.3333, 0.3333, 0.1154], ["Si", 0.5, 0.6667, 0.1154], ["Si", 0.5, 0.1667, 0.1154], ["Si", 0.6667, 0.5, 0.1154], ["Si", 0.8333, 0.8333, 0.1154], ["Si", 0.6667, 1.0, 0.1154], ["Si", 0.8333, 0.3333, 0.1154], ["Si", 0.0, 0.6667, 0.1154], ["Si", 0.0, 0.1667, 0.1154], ["C", 0.1667, 0.6667, 0.1298], ["C", 0.3333, 0.0, 0.1298], ["C", 0.1667, 0.1667, 0.1298], ["C", 0.3333, 0.5, 0.1298], ["C", 0.5, 0.8333, 0.1298], ["C", 0.5, 0.3333, 0.1298], ["C", 0.6667, 0.6667, 0.1298], ["C", 0.8333, 0.0, 0.1298], ["C", 0.6667, 0.1667, 0.1298], ["C", 0.8333, 0.5, 0.1298], ["C", 0.0, 0.8333, 0.1298], ["C", 0.0, 0.3333, 0.1298], ["Si", 0.1667, 0.6667, 0.173], ["Si", 0.3333, 0.0, 0.173], ["Si", 0.1667, 0.1667, 0.173], ["Si", 0.3333, 0.5, 0.173], ["Si", 0.5, 0.8333, 0.173], ["Si", 0.5, 0.3333, 0.173], ["Si", 0.6667, 0.6667, 0.173], ["Si", 0.8333, 0.0, 0.173], ["Si", 0.6667, 0.1667, 0.173], ["Si", 0.8333, 0.5, 0.173], ["Si", 0.0, 0.8333, 0.173], ["Si", 0.0, 0.3333, 0.173], ["C", 1.0, 0.5, 0.1873], ["C", 0.1667, 0.8333, 0.1873], ["C", 0.0, 0.0, 0.1873], ["C", 0.1667, 0.3333, 0.1873], ["C", 0.3333, 0.6667, 0.1873], ["C", 0.3333, 0.1667, 0.1873], ["C", 0.5, 0.5, 0.1873], ["C", 0.6667, 0.8333, 0.1873], ["C", 0.5, 1.0, 0.1873], ["C", 0.6667, 0.3333, 0.1873], ["C", 0.8333, 0.6667, 0.1873], ["C", 0.8333, 0.1667, 0.1873], ["Si", 1.0, 0.5, 0.2307], ["Si", 0.1667, 0.8333, 0.2307], ["Si", 0.0, 0.0, 0.2307], ["Si", 0.1667, 0.3333, 0.2307], ["Si", 0.3333, 0.6667, 0.2307], ["Si", 0.3333, 0.1667, 0.2307], ["Si", 0.5, 0.5, 0.2307], ["Si", 0.6667, 0.8333, 0.2307], ["Si", 0.5, 1.0, 0.2307], ["Si", 0.6667, 0.3333, 0.2307], ["Si", 0.8333, 0.6667, 0.2307], ["Si", 0.8333, 0.1667, 0.2307], ["C", 0.1667, 0.6667, 0.2452], ["C", 0.3333, 0.0, 0.2452], ["C", 0.1667, 0.1667, 0.2452], ["C", 0.3333, 0.5, 0.2452], ["C", 0.5, 0.8333, 0.2452], ["C", 0.5, 0.3333, 0.2452], ["C", 0.6667, 0.6667, 0.2452], ["C", 0.8333, 0.0, 0.2452], ["C", 0.6667, 0.1667, 0.2452], ["C", 0.8333, 0.5, 0.2452], ["C", 0.0, 0.8333, 0.2452], ["C", 0.0, 0.3333, 0.2452], ["H", 0.1667, 0.6667, 0.2697], ["H", 0.3333, 0.0, 0.2697], ["H", 0.1667, 0.1667, 0.2697], ["H", 0.3333, 0.5, 0.2697], ["H", 0.5, 0.8333, 0.2697], ["H", 0.5, 0.3333, 0.2697], ["H", 0.6667, 0.6667, 0.2697], ["H", 0.8333, 0.0, 0.2697], ["H", 0.6667, 0.1667, 0.2697], ["H", 0.8333, 0.5, 0.2697], ["H", 0.0, 0.8333, 0.2697], ["H", 0.0, 0.3333, 0.2697], ["O", 0.8529, 0.1892, 0.6674], ["N", 0.0514, 0.5292, 0.8505], ["O", 0.3407, 0.0237, 0.7842], ["O", 0.3225, 0.6649, 0.6638], ["O", 0.5505, 0.603, 0.9111], ["N", 0.1078, 0.04, 0.8541], ["Hf", 0.4837, 0.6738, 0.6947], ["Ga", 0.9993, 0.6738, 0.9399], ["N", 0.9575, 0.4845, 0.7224], ["Hf", 0.3271, 0.3123, 0.6951], ["O", 0.8519, 0.0115, 0.7182], ["N", 0.8381, 0.6785, 0.9591], ["Ga", 0.8887, 0.4541, 0.8269], ["O", 0.7883, 0.6082, 0.7762], ["N", 0.3414, 0.6736, 0.9571], ["N", 0.1587, 0.1494, 0.7188], ["O", 0.6223, 0.7076, 0.787], ["Ga", 0.9511, 0.9048, 0.8778], ["O", 0.6508, 0.1837, 0.7788], ["Hf", 0.4229, 0.669, 0.7953], ["Hf", 0.3307, 0.3158, 0.8114], ["O", 0.96, 0.8986, 0.7946], ["O", 0.4713, 0.4993, 0.6664], ["Ga", 0.162, 0.5004, 0.9405], ["Hf", 0.6535, 0.4697, 0.8768], ["Hf", 0.8563, 0.2865, 0.7581], ["O", 0.4898, 0.4975, 0.9642], ["Hf", 0.9956, 0.0496, 0.7564], ["O", 0.6507, 0.8183, 0.6667], ["N", 0.1801, 0.8404, 0.9601], ["Ga", 0.9895, 0.0875, 0.8264], ["N", 0.0016, 0.0089, 0.9616], ["O", 0.9393, 0.2027, 0.8505], ["O", 0.4835, 0.3636, 0.7257], ["O", 0.2332, 0.858, 0.8472], ["O", 0.3221, 0.1577, 0.6668], ["N", 0.3901, 0.044, 0.7254], ["O", 0.3721, 0.1598, 0.8345], ["O", 0.4973, 0.8733, 0.7794], ["Hf", 0.8268, 0.8146, 0.6982], ["Hf", 0.3587, 0.362, 0.9289], ["Ga", 0.9987, 0.1373, 0.6889], ["N", 0.169, 0.337, 0.9588], ["O", 0.6669, 0.3243, 0.9624], ["N", 0.708, 0.3809, 0.8421], ["Hf", 0.3626, 0.858, 0.9278], ["O", 0.0417, 0.2837, 0.7502], ["Ga", 0.0808, 0.6997, 0.8692], ["O", 0.2814, 0.4244, 0.8441], ["N", 0.4512, 0.3198, 0.8914], ["O", 0.1704, 0.1744, 0.9118], ["O", 0.4995, 0.0005, 0.6631], ["N", 0.8429, 0.9605, 0.9049], ["Ga", 0.2159, 0.4488, 0.7525], ["Hf", 0.0953, 0.386, 0.8686], ["O", 0.1532, 0.6893, 0.9081], ["Hf", 0.7745, 0.7326, 0.819], ["Hf", 0.3184, 0.8555, 0.7585], ["O", 0.6816, 0.3333, 0.6665], ["Ga", 0.461, 0.1884, 0.7572], ["O", 0.2545, 0.6343, 0.7661], ["O", 0.1634, 0.8148, 0.6664], ["O", 0.7992, 0.9194, 0.8389], ["N", 0.1449, 0.1587, 0.7946], ["O", 0.0105, 0.8373, 0.9115], ["O", 0.461, 0.8243, 0.7182], ["Ga", 0.8362, 0.354, 0.6892], ["O", 0.3337, 0.1855, 0.9617], ["Hf", 0.5761, 0.5137, 0.7607], ["O", 0.6324, 0.6678, 0.7211], ["Hf", 0.4473, 0.6142, 0.8721], ["O", 0.8383, 0.0912, 0.7817], ["N", 0.4948, 0.8428, 0.8905], ["O", 0.491, 0.9867, 0.9609], ["Hf", 0.7113, 0.0161, 0.8769], ["O", 0.8256, 0.6729, 0.6667], ["Ga", 0.4183, 0.8892, 0.8535], ["N", 0.5148, 0.3297, 0.7876], ["O", 0.7285, 0.2113, 0.7198], ["O", 0.1571, 0.3101, 0.6657], ["O", 0.6722, 0.8305, 0.9628], ["N", 0.369, 0.4681, 0.7766], ["Hf", 0.1691, 0.959, 0.8138], ["N", 0.9812, 0.8467, 0.7297], ["Hf", 0.1684, 0.9609, 0.7012], ["Hf", 0.8053, 0.3371, 0.9312], ["O", 0.9267, 0.459, 0.7852], ["O", 0.9995, 0.3418, 0.9109], ["O", 0.7197, 0.163, 0.9032], ["O", 0.0036, 0.4952, 0.6627], ["O", 0.3187, 0.0074, 0.9049], ["Hf", 0.9711, 0.6525, 0.7547], ["N", 0.6053, 0.6032, 0.8486], ["O", 0.8418, 0.1784, 0.962], ["O", 0.3924, 0.7128, 0.8371], ["O", 0.9253, 0.7309, 0.8523], ["N", 0.5892, 0.0501, 0.837], ["Hf", 0.1776, 0.0054, 0.9374], ["O", 0.2731, 0.4801, 0.9025], ["N", 0.9974, 0.9779, 0.6687], ["O", 0.2797, 0.508, 0.7117], ["N", 0.9962, 0.5026, 0.9584], ["Ga", 0.2981, 0.14, 0.8756], ["Hf", 0.1493, 0.6145, 0.6951], ["Ga", 0.514, 0.673, 0.9459], ["O", 0.1695, 0.7687, 0.7231], ["Ga", 0.5681, 0.2218, 0.8197], ["O", 0.1252, 0.7767, 0.784], ["Hf", 0.5534, 0.0313, 0.7049], ["Ga", 0.8425, 0.8395, 0.9405], ["O", 0.8143, 0.4967, 0.9059], ["Hf", 0.9841, 0.1584, 0.9335], ["Ga", 0.6558, 0.0266, 0.7988]]}, "definitions": "The barrier for holes is the channel's valence edge less the insulator's, and that for electrons is the insulator's conduction edge less the channel's. By our own rule, the glass's valence edge passes over one filled level for every 20 anions, which in oxides usually puts it 0.2 to 0.7 eV under the highest, and with nitrogen can put it further. Its conduction edge passes over up to as many empty levels that are spread over fewer than ten atoms.", "run_times": ["r²SCAN and HSE06 on the channel's crystal (8 atoms): 8 s on 16 vCPUs (Intel Xeon).", "melt, quench and vibrations of the glass with PET-MAD, 6 runs (110 atoms): 937 to 1,235 s each on 4 vCPUs (Intel Xeon).", "r²SCAN relaxation of the glass in the DFT code, 6 runs (110 atoms): 159 to 661 s each on 16 vCPUs (AMD EPYC, Intel Xeon).", "levels of the glass in the DFT code, once with HSE06 and twice with dielectric-dependent PBE0, 6 runs (110 atoms): 504 to 989 s each on 16 vCPUs (AMD EPYC, Intel Xeon).", "melt and quench of the insulator on the channel with PET-MAD, 10 runs (281 atoms): 1,004 to 1,650 s each on 16 vCPUs (AMD EPYC).", "r²SCAN relaxation of the stack in the DFT code, 10 runs (377 atoms): 273 to 536 s each on 16 vCPUs (AMD EPYC, Intel Xeon)."]}